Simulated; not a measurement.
{"formula": "BaCu12Si6", "space_group": "R-3m", "property": "orbital make-up of the electronic states", "method": {"name": "r²SCAN, with Löwdin's projections of the states", "program": "our DFT code", "known_error": "In our tests on 61 crystals, our DFT code and VASP agreed within 0.05 eV on a centre and 1 point on a share nine times in ten, but another choice of orbitals often changes a share by 10 to 60% of itself, and typically moves a centre by 0.1 eV, or by 0.3 for an early metal's d and 0.7 for a metal's p."}, "notes": ["Our DFT code projects the states on free atoms' orbitals, made orthogonal by Löwdin's method, and our own script averages over energy, so counts and shares are approximate.", "A shell's centre is the mean energy of the middle 80% of its filled states, over all its element's atoms, and its marks are the means around their 10% and 90% points. Its count includes its share of the bonds, so a formally empty shell has one too.", "Energies are from the Fermi level, and states are counted down to −12 eV, or −17 for Ba 5p and Si 3p. A shell may have gaps between its marks, so its centre is a mean and needn't be a level. Weight in a distant band can pull a mark far out, and the centre too.", "Densities of states are of both spins, and are converged to about 5%, except beside narrow peaks and in dips. Those at the Fermi level are averaged over about 0.1 eV, so beside a steep edge they take in its tail.", "The rest of the states lies in shells that aren't named, such as most elements' outer s, or in no orbital, as between the atoms. Most metals' empty p shells aren't projected on, so their neighbours' counts and shares take in part of that weight.", "The empty d shell of Ba is projected on for the shares, and not for the counts.", "The d shell of Ba is wide enough to take in part of the neighbours' states, so its weight at the Fermi level can be too high.", "These states are calculated without spin–orbit coupling, which would split Ba 5p."], "values": {"filled_shells": {"Ba 5p": {"electrons_per_atom": 6.0, "centre_eV": -13.51, "lower_mark_eV": -13.6, "upper_mark_eV": -12.6}, "Cu 3d": {"electrons_per_atom": 9.7, "centre_eV": -3.76, "lower_mark_eV": -5.2, "upper_mark_eV": -2.5}, "Si 3p": {"electrons_per_atom": 3.5, "centre_eV": -3.99, "lower_mark_eV": -7.6, "upper_mark_eV": -0.8}}, "states_at_the_fermi_level_per_eV_per_atom": 0.28, "mean_states_per_eV_per_atom_in_ranges_from_the_fermi_level": {"−1.5 to 0 eV": 0.33, "−0.3 to 0 eV": 0.26, "0 to 0.3 eV": 0.28, "0 to 1.5 eV": 0.22}, "shares_at_the_fermi_level_percent": {"Si 3p": 50, "Cu 3d": 23, "Ba 5d": 5, "the rest": 22}, "states_at_the_fermi_level_per_eV_per_atom_of_its_element": {"Ba 5d": 0.29, "Cu 3d": 0.1, "Si 3p": 0.45}}, "structure": {"cell": {"a": 11.28, "c": 7.62}, "sites": [["Ba", "3a", 0, 0, 0], ["Cu", "18g", 0.3265, 0, 0.5], ["Cu", "18h", 0.0939, 0.9061, 0.3666], ["Si", "18h", 0.1338, 0.8662, 0.6893]], "relaxed_in": "r²SCAN", "starting_structure": "a calculated one from the Alexandria database"}, "ground_state": {"method": "r²SCAN", "program": "our DFT code", "energy_above_hull_meV_per_atom": 81, "magnetic_order": "none"}, "notes_on_the_results": {"notes": ["Within 1.5 eV of the Fermi level the density of states, per eV and atom and averaged over about 0.1 eV, is highest (0.49) at the lower end of that range. Within 1.5 eV of the Fermi level it is lowest (0.14) at +1.00 eV."]}, "run_times": {"this_property": ["Our DFT code, r²SCAN single point with density of states, 2 runs (19 atoms, 6×6×6 k-mesh, 11×11×11 k-mesh for the density of states): 67 to 71 s each on 16 vCPUs (Intel Xeon).", "Of these, the runs added for the analysis of the shells (methods run: r²SCAN) used 18 vCPU-minutes.", "Of these, the runs added for the analysis of the Fermi level (methods run: r²SCAN) used 19 vCPU-minutes.", "A calculation may also rest on runs that weren't added for it."]}}